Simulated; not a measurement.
{"formula": "CsCoRhF6", "space_group": "Imma", "property": "band gap", "method": {"name": "HSE06, without phonons or spin–orbit coupling", "program": "dft", "known_error": "In our tests on 44 magnetic insulators of 3d metals, HSE06 missed the measured gap, mostly an edge of absorption, by 0.7 eV on average, and was usually too wide."}, "notes": ["Excitations within a partly filled d shell can absorb light far below this gap.", "Coordinates of k are in the reciprocal axes of the conventional cell.", "The remaining notes are on the crystal's structure and ground state.", "r²SCAN+U can choose the wrong magnetic order, or give one to a crystal that really has none."], "structure": {"cell": {"a": 7.445, "b": 7.322, "c": 10.491}, "sites": [["Cs", "4e", 0, 0.25, 0.6157], ["Co", "4c", 0.25, 0.25, 0.25], ["Rh", "4a", 0, 0, 0], ["F", "4e", 0, 0.25, 0.3174], ["F", "4e", 0, 0.25, 0.9255], ["F", "16j", 0.1958, 0.0465, 0.1231]], "relaxed_in": "r²SCAN+U (U = 2.3 eV on Co)", "starting_structure": "a guess, made by putting other elements into another crystal's structure, and relaxing or resizing it with learned potentials"}, "values": {"band_gap_eV": 2.63, "gap_type": "indirect", "valence_top_at": "zone-boundary point k = (0, 0, 1)", "conduction_bottom_at": "Γ", "least_direct_gap_eV": 2.68, "least_direct_gap_at": "zone-boundary point k = (0, 0, 1)", "sizes_of_the_largest_moments_within_atomic_spheres_μB": {"Co": 2.63}}, "ground_state": {"method": "r²SCAN+U", "program": "dft", "energy_above_hull_meV_per_atom": 0, "band_gap_eV": 1.6, "magnetic_order": "antiferromagnetic"}, "run_times": {"this_property": ["HSE06 single point with band energies (18 atoms, 3×3×3 k-mesh, bands at 4 k-points, spin-polarised): 89 s on 16 vCPUs (Intel Xeon)."]}}